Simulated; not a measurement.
{"formula": "Rb4P21I", "space_group": "Cmcm", "property": "electric field gradients and quadrupole couplings", "method": {"name": "r²SCAN+rVV10", "program": "dft", "known_error": "In our tests on 74 crystals, 83 quadrupole couplings of various elements lay typically 10% from the measured ones, and within 25% four times in five, though small ones can be far off."}, "notes": ["The gradients are for atoms at rest. Vzz is the tensor's principal value of largest size. A coupling is the size of eQVzz/h, for the isotope's tabulated quadrupole moment Q (Stone, IAEA, INDC(NDS)-0833, 2021). A site's number counts its element's sites in the structure's order.", "Spin–orbit coupling is left out, which can move the gradients at and beside I. In our tests it moved some heavy elements' by next to nothing, and Bi's in Bi₂Se₃ by over half.", "The remaining notes are on the crystal's structure and ground state.", "The gap in r²SCAN+rVV10 is typically 20 to 30% too narrow, by our tests."], "caution": "Some of these results are doubtful; see the notes after them.", "structure": {"cell": {"a": 22.008, "b": 13.211, "c": 9.796}, "sites": [["Rb", "8e", 0.1204, 0, 0], ["Rb", "8g", 0.0846, 0.3351, 0.25], ["P", "4c", 0, 0.5423, 0.25], ["P", "8f", 0, 0.3512, 0.5858], ["P", "8g", 0.1728, 0.5562, 0.25], ["P", "8g", 0.2202, 0.223, 0.25], ["P", "8g", 0.2301, 0.061, 0.25], ["P", "16h", 0.0743, 0.2427, 0.6345], ["P", "16h", 0.1506, 0.3398, 0.5752], ["P", "16h", 0.2211, 0.2192, 0.5841], ["I", "4c", 0, 0.0906, 0.25]], "relaxed_in": "r²SCAN+rVV10", "starting_structure": "a measured one from the Crystallography Open Database"}, "values": {"sites": {"Rb1": {"Vzz_1e21_V_per_m2": -2.24, "asymmetry": 0.39, "isotope": "87Rb", "quadrupole_coupling_size_MHz": 7.23, "highest_NQR_line_MHz": 3.7}, "Rb2": {"Vzz_1e21_V_per_m2": -2.75, "asymmetry": 0.29, "isotope": "87Rb", "quadrupole_coupling_size_MHz": 8.88, "highest_NQR_line_MHz": 4.5}, "P1": {"Vzz_1e21_V_per_m2": 11.2, "asymmetry": 0.86}, "P2": {"Vzz_1e21_V_per_m2": -10.1, "asymmetry": 0.01}, "P3": {"Vzz_1e21_V_per_m2": -11.4, "asymmetry": 0.26}, "P4": {"Vzz_1e21_V_per_m2": -10.9, "asymmetry": 0.02}, "P5": {"Vzz_1e21_V_per_m2": 11.3, "asymmetry": 0.89}, "P6": {"Vzz_1e21_V_per_m2": -9.77, "asymmetry": 0.32}, "P7": {"Vzz_1e21_V_per_m2": -10.1, "asymmetry": 0.12}, "P8": {"Vzz_1e21_V_per_m2": -8.36, "asymmetry": 0.14}, "I": {"Vzz_1e21_V_per_m2": -4.62, "asymmetry": 0.94, "Vzz_axis": "along c", "isotope": "127I", "quadrupole_coupling_size_MHz": 76.9, "highest_NQR_line_MHz": 20.5}}}, "ground_state": {"method": "r²SCAN+rVV10", "program": "dft", "energy_above_hull_meV_per_atom": 0, "magnetic_order": "none"}, "notes_on_the_results": {"notes": ["By Löwdin's projections, I's p orbital along the axis of Vzz holds 1.92 electrons, and the two across it 1.91 each on average. These counts move charge from anions to cations, so they compare only between sites with like neighbours, and to about 0.03 electron. In our tests an imbalance of under 0.2 electron followed the gradient poorly.", "Where the asymmetry is near 1, Vzz's sign and axis say little."]}, "run_times": {"this_property": ["r²SCAN+rVV10 single point with electric field gradients (52 atoms, 36 k-points): 33 s on 16 vCPUs (AMD EPYC).", "r²SCAN+rVV10 single point (52 atoms, 36 k-points): 1.8 min on 16 vCPUs (Intel Xeon).", "Together these used 37 vCPU-minutes."]}}